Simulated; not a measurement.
{"formula": "La2MgGeO6", "space_group": "R-3", "property": "large polarons", "method": {"name": "r²SCAN, by Fröhlich's model and Feynman's solution of it, from the band masses, the Born charges and the vibrations at Γ", "program": "dft", "known_error": "In our tests on six simple semiconductors and halides, the electrons' coupling lay within 20% of the value that follows from measurements in five (listed by Devreese, arXiv:cond-mat/0004497) and was half of it in CuCl (whose measured phonon we took from memory), and holes, edges of d or f bands and compounds of Pb, Bi or Po weren't tested."}, "notes": ["Masses are in electron masses, at the polar phonons' energy from each band edge, and α is the Fröhlich coupling. The model leaves out short-range forces, which can trap a carrier whatever its α.", "Here k is in the reciprocal vectors of the cell that is given.", "The remaining notes are on the crystal's structure and ground state.", "The gap in r²SCAN is typically 20 to 30% too narrow, by our tests."], "structure": {"cell": {"a": 5.521, "c": 13.334}, "sites": [["La", "6c", 0, 0, 0.2506], ["Mg", "3a", 0, 0, 0], ["Ge", "3b", 0, 0, 0.5], ["O", "18f", 0.0148, 0.4495, 0.2477]], "relaxed_in": "r²SCAN", "starting_structure": "a measured one from the Crystallography Open Database"}, "values": {"electron_frohlich_coupling": 3.89, "electron_polaron_binding_meV": 262, "electron_polaron_mass_m_e": 4.8, "hole_frohlich_coupling": null, "hole_polaron_binding_meV": null, "hole_polaron_mass_m_e": null, "mean_longitudinal_polar_phonon_meV": 64}, "ground_state": {"method": "r²SCAN", "program": "dft", "energy_above_hull_meV_per_atom": 0, "magnetic_order": "none"}, "notes_on_the_results": {"notes": ["ε∞ is 4.38 and ε₀ is 25.8, and 1/ε∞ − 1/ε₀, as a mean over directions, is 0.189. The longitudinal polar modes that screen most lie between 28 and 86 meV. One mean stands for them only roughly.", "Electrons, at Γ: the conductivity mass is 1.9, and α uses ⟨√m⟩² = 1.9, over 2 bands. Summed over the polar modes, α is 3.89, and with a mean phonon of 64 meV the length √(ħ/2mω) is 5.6 Å. The polaron is bound by 262 meV, and its mass is 4.8. The bands' mixing, which is left out, would make the polaron heavier. So heavy a carrier, with so short a length, may really be a small polaron, which this model doesn't describe.", "Holes, at the zone-boundary point k = (0.5, 0, 0.5): the conductivity mass is 1.7, and α uses ⟨√m⟩² = 2.5. Summed over the polar modes, α is 4.47, and with a mean phonon of 64 meV the length √(ħ/2mω) is 4.9 Å. The polaron is bound by 304 meV, and its mass is 16. With the band's anisotropy, the coupling is taken to add to the polaron's mass as α = 6.40 would in a round band. By direction and band, the masses run from about 0.68 to 11 or more, so one mass stands for them only roughly. The polaron's mass is unsure, since at so strong a coupling it rises steeply with any error in α, and the carrier may trap itself. None of these numbers for the holes counts as a value, since in r²SCAN another valley, or a flat stretch of the band, lies within 0.05 eV of their edge, and the model leaves that out.", "The remaining notes are on the crystal's structure and ground state.", "The crystal's relaxation began in space group R3 with 10 atoms in the primitive cell, and ended within 0.03 Å of the higher symmetry of space group R-3."]}, "run_times": {"this_property": ["r²SCAN DFPT Γ-point phonons, permittivity and Born charges with their ground state (10 atoms, 80 k-points, 96-point k-mesh for the field's response in a reduced basis): 6.6 min on 4 vCPUs (Intel Xeon 6975P-C).", "r²SCAN single point with band energies, 3 runs (10 atoms, 80 k-points): from 6 s to 9 s (both of those: bands at 12 k-points) on 4 vCPUs, summing to 23 s.", "r²SCAN single point with band energies (10 atoms, 80 k-points, bands at 189 k-points): 5 s on 16 vCPUs (AMD EPYC).", "Together these used 29 vCPU-minutes."]}}